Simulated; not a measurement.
{"property": "formation energy and charge levels of a defect in a 2D semiconductor or insulator", "host": "monolayer MoSi₂N₄ (MoSi₂N₄ type (α₁))", "formula": "MoSi2N4", "defect": "O on an outer site of N", "symbol": "O_N", "series": ["Atoms on an outer site of N, in monolayer MoSi₂N₄, with what is put in changing", "Monolayers with O on the site of an anion, with the host changing"], "method": "Plane-wave PAW DFT in our DFT code, on a free-standing monolayer that repeats only in its plane, with no symmetry and no vibrations. r²SCAN+rVV10 made 56 rough relaxations in a cell of 112 sites at one k-point, from different sites, remade bonds, random moves and net spins, and from the lowest neutral shapes among 120 relaxations in the learned potential PET-MAD and in another. r²SCAN+rVV10 relaxed the lowest few at each charge in the main cell of 252 sites at Γ, and HSE06, which has no dispersion here, relaxed the lowest few of those, and each charge's shape at the next. r²SCAN+rVV10 also tried HSE06's lowest. rev-vdW-DF2 relaxed only r²SCAN+rVV10's lowest, or failing that HSE06's. Each of these three functionals has its own lattice, which is held. Forces were brought under 0.025 eV/Å. The charges from −2 to +2 were tried. The screened hybrid is a single point on HSE06's structure. It is r²SCAN with a share of exact exchange that follows the sheet's calculated screening, from 10% at short range to 100% at long range. Spin–orbit coupling is only in the values that name it, which are single points with any moment along the normal. Each listed charge's lowest state in the main cell was tested by our DFT code's search for lower electronic states. A charged cell is corrected to a lone defect by our own form of the dielectric-slab correction (after Komsa and others, Phys. Rev. X 4, 031044), with r²SCAN+rVV10's static polarisabilities and the far atoms' potentials.", "lab_check_and_known_error": "This kind missed its lab check for levels, sites and ionisation energies, and passed it for the type of doping. The levels were measured by tunnelling in Mo and W dichalcogenides on substrates, while these sheets are free, and are themselves uncertain by 0.1 to 0.35 eV. With spin–orbit shifts added, HSE06's one-electron levels missed 21 measured depths by 0.30 eV on average (14% of the gap, against a mark of 10%), mostly by being shallower, and ordered 87% of clearly different pairs rightly. Its charge transition levels missed 12 by 0.29 eV (15%), the screened hybrid's by 0.27 (14%), and both ordered only 55% rightly. HSE06 had the measured type of doping in 24 of 26 cases, and the site, shape or spin in 10 of 14, some of them measured on thicker crystals, and two hosts' ionisation energies missed by 3% on average. Before doubtful measurements were set aside those were 25 of 29, 10 of 15 and, for three hosts, 6%. No formation energy was checked against a measurement. In r²SCAN+rVV10, and mostly in Mo and W dichalcogenides, a cell about twice as large moved formation energies and levels by 0.02 eV on average (under 1% of the mean energy or gap), though a shallow carrier's can move by 0.2. In that functional VASP repeated 49 formation energies to 0.02 eV on average (0.7% of their mean size), and 99 levels to under 0.01 eV (0.3% of the gap). In 59 cases from across this kind, a search with three times the starts found an HSE06 state that was over 0.1 eV lower (4% of a typical gap) at 10 of 195 charges, by up to 0.85 eV, though at none in a Mo or W dichalcogenide.", "definitions": "A defect counts as named while its guests stay near their sites and no other atom leaves its own by most of a bond. Other defects of the same atoms, such as swaps, weren't searched in full. Charge transition levels are thermodynamic, between the lowest shapes and spins found at each charge, and include the weakly screened energy of charging a sheet in vacuum. Of the band gaps, only the screened hybrid's and G₀W₀'s have that energy too, so a level just beyond another method's edge (a negative depth) can be inside a free sheet's gap. The screened hybrid's depths can be a few tenths of an eV too large, as its gap is mostly wider than G₀W₀'s and lacks spin–orbit coupling. A substrate or a dielectric would narrow the gap, and make donors and acceptors shallower. A carrier spreads over the cell if its mean weight on the outer half of the atoms is over 60% of that on all. A charge that is only such a carrier isn't counted, and a method that doesn't hold a charge has no value for its levels. A defect that is positive at mid-gap acts as a donor, and one that is negative as an acceptor, while a neutral one may still be a deep trap. There two charges are given where a level lies within 0.1 eV, and a neutral defect's spread carrier counts as given up. The screening length is 2π times the in-plane polarisability. One-electron levels are Kohn–Sham eigenvalues above that method's valence band, aligned by the far atoms with no charge correction. They're among the ten bands on either side of the last filled one, less those that spread over the cell. Without spin or spin–orbit coupling each holds two electrons. HSE06's solid reservoirs have r²SCAN+rVV10's cells, which are scaled to its own minimum unless they hold layers, chains or molecules. In a limit that is rich in one of the host's elements, the monolayer sets the other's, and no further compound is considered. A method in which the monolayer is unstable against its elements has no such limits. Heights count from the bent sheet, and nearest atoms are in Å from the defect's middle, with z along the normal. Moments are Hirshfeld's. A small v is a vacancy.", "notes": ["At the charge +2, r²SCAN+rVV10 didn't hold a further hole at the defect.", "At the charge -2, r²SCAN+rVV10 didn't hold a further electron at the defect."], "host_values": {"lattice_constants_Å": {"HSE06": [2.883], "r²SCAN+rVV10": [2.89], "rev-vdW-DF2": [2.903]}, "bonds_in_HSE06_Å": {"Si–N": [1.73, 1.74], "Mo–N": [2.07]}, "band_gap_eV": {"HSE06": 2.28, "screened hybrid": 2.85, "r²SCAN+rVV10": 1.9, "rev-vdW-DF2": 1.77, "r²SCAN+rVV10 with spin–orbit coupling": 1.9, "G₀W₀ from r²SCAN, on HSE06's structure": 2.65}, "valence_band_from_the_vacuum_eV": {"HSE06": -5.79, "screened hybrid": -6.03, "r²SCAN+rVV10": -5.47, "rev-vdW-DF2": -5.58, "r²SCAN+rVV10 with spin–orbit coupling": -5.47}, "static_screening_length_in_r²SCAN+rVV10_Å": 49.4, "formation_energy_eV_per_formula_unit": {"HSE06": -7.01, "r²SCAN+rVV10": -7.9, "rev-vdW-DF2": -7.17}}, "formation_energy_when_neutral_eV": {"caution": "Some of these results are doubtful; see the notes after them.", "from O₂ gas and N₂ gas": {"HSE06": 0.18, "r²SCAN+rVV10": 0.21, "rev-vdW-DF2": 0.1}, "notes_on_the_results": {"caution": ["A carrier spreads over the cell, so this value depends on the cell's size. In r²SCAN+rVV10 it moves by +0.32 eV from Γ to the zone's boundary."]}}, "charge_with_the_Fermi_level_at_mid_gap": {"HSE06": "+1", "screened hybrid": "+1", "r²SCAN+rVV10": "+1", "rev-vdW-DF2": "+1"}, "charges_stable_within_the_gap": {"HSE06": [1, 0], "screened hybrid": [1, 0]}, "charge_transition_levels": [{"transition": "(+1/0)", "caution": "Some of these results are doubtful; see the notes after them.", "from_the_vacuum_eV": {"HSE06": -3.94, "screened hybrid": -3.87, "r²SCAN+rVV10": -3.92, "rev-vdW-DF2": -4.15, "r²SCAN+rVV10 with spin–orbit coupling": -3.92}, "above_the_valence_band_eV": {"HSE06": 1.85, "screened hybrid": 2.16, "r²SCAN+rVV10": 1.56, "rev-vdW-DF2": 1.43, "r²SCAN+rVV10 with spin–orbit coupling": 1.56}, "below_the_conduction_band_eV": {"HSE06": 0.43, "screened hybrid": 0.69, "r²SCAN+rVV10": 0.35, "rev-vdW-DF2": 0.33, "r²SCAN+rVV10 with spin–orbit coupling": 0.35}, "notes_on_the_results": {"caution": ["A carrier spreads over the cell, so this is a shallow, band-like level whose depth is mostly set by the cell's size, above all in the screened hybrid. In r²SCAN+rVV10 it moves by +0.32 eV from Γ to the zone's boundary."]}}, {"transition": "(0/-1)", "caution": "Some of these results are doubtful; see the notes after them.", "from_the_vacuum_eV": {"HSE06": -3.12, "screened hybrid": -3.1, "r²SCAN+rVV10": -3.17, "rev-vdW-DF2": -3.6, "r²SCAN+rVV10 with spin–orbit coupling": -3.17}, "above_the_valence_band_eV": {"HSE06": 2.67, "screened hybrid": 2.92, "r²SCAN+rVV10": 2.3, "rev-vdW-DF2": 1.98, "r²SCAN+rVV10 with spin–orbit coupling": 2.3}, "below_the_conduction_band_eV": {"HSE06": -0.39, "screened hybrid": -0.07, "r²SCAN+rVV10": -0.4, "rev-vdW-DF2": -0.21, "r²SCAN+rVV10 with spin–orbit coupling": -0.4}, "notes_on_the_results": {"caution": ["A carrier spreads over the cell at one of the two charges, so this value depends on the cell's size. In r²SCAN+rVV10 it moves by -0.31 eV from Γ to the zone's boundary. At the charge -1 the carrier is lower when spread over the cell in HSE06, where a higher state that holds it is counted."]}}], "agreement_of_the_methods": "HSE06, r²SCAN+rVV10 and rev-vdW-DF2 agree on the sign of the formation energy from the elements, and span 0.11 eV, or 52% of the largest. HSE06, screened hybrid, r²SCAN+rVV10 and rev-vdW-DF2 agree on its charge at mid-gap. From the vacuum, the 4 functionals' (+1/0) levels span 0.28 eV, or 12% of HSE06's gap. From the vacuum, the 4 functionals' (0/-1) levels span 0.50 eV, or 22% of HSE06's gap.", "states": [{"charge": 1, "method": "HSE06", "net_spin_μB": 0, "structure": "One O lies 0.06 Å inwards from a site of N, with 3 Si at 1.79 Å.", "Bader_charges_e": ["O -1.70"], "one_electron_levels_in_the_gap_eV": {"HSE06": [], "r²SCAN+rVV10 with spin–orbit coupling": []}, "charge_correction_eV": 1.13, "nearest_atoms": ["O 0.00 0.00 3.38", "Si 0.00 -1.73 2.91", "Si 1.50 0.87 2.91", "Si -1.50 0.87 2.91", "N 1.42 0.82 1.22", "N -1.42 0.82 1.22", "N 0.00 -1.64 1.22", "N 2.87 0.00 3.46", "N 1.43 2.48 3.46", "N -1.44 -2.48 3.46", "N -1.43 2.48 3.46", "N 1.43 -2.48 3.46", "N -2.87 0.00 3.46"]}, {"charge": 0, "method": "HSE06", "net_spin_μB": 1, "structure": "One O lies 0.06 Å inwards from a site of N, with 3 Si at 1.80 Å.", "largest_moments_μB": ["Mo 0.06", "Mo 0.06", "Mo 0.06", "Mo 0.06", "Mo 0.06", "Mo 0.06", "Mo 0.05"], "Bader_charges_e": ["O -1.70"], "electrons_spread_over_the_cell": 1, "one_electron_levels_in_the_gap_eV": {"HSE06": [], "r²SCAN+rVV10 with spin–orbit coupling": []}, "nearest_atoms": ["O 0.00 0.00 3.38", "Si 0.00 -1.73 2.90", "Si 1.50 0.87 2.90", "Si -1.50 0.87 2.90", "N 1.42 0.82 1.21", "N -1.42 0.82 1.21", "N 0.00 -1.64 1.21", "N 1.43 -2.48 3.46", "N 2.87 0.00 3.46", "N 1.43 2.48 3.46", "N -2.87 0.00 3.46", "N -1.44 -2.48 3.46", "N -1.43 2.49 3.46"], "next_states_found": [{"higher_by_eV": {"HSE06": 0.55}, "net_spin_μB": 1, "structure": "One O lies 0.08 Å outwards and 0.19 Å sideways from a site of N, with 3 Si at 1.70 and 1.85 (×2) Å."}]}, {"charge": -1, "method": "HSE06", "net_spin_μB": 0, "structure": "One O lies 0.48 Å outwards and 0.63 Å sideways from a site of N, with 2 Si at 1.62 and 1.74 Å. From it, that site's other neighbours are 1 Si at 2.50 Å. Of the host's atoms, these have drawn together: Si–Si from 2.88 to 2.46 Å.", "Bader_charges_e": ["O -1.67"], "one_electron_levels_in_the_gap_eV": {"HSE06": ["0.38: filled, 39% on Si, 29% on N, 17% on Mo, 14% on O"], "r²SCAN+rVV10 with spin–orbit coupling": ["0.47 (×2): filled"]}, "charge_correction_eV": 1.13, "nearest_atoms": ["O 0.00 0.00 3.96", "Si 0.74 -1.29 3.06", "Si -0.98 0.94 3.08", "Si 2.14 0.73 2.90", "N -2.43 0.11 3.47", "N -0.79 -2.34 3.45", "N -0.80 0.93 1.32", "N 0.64 -1.50 1.27", "N 2.06 2.49 3.43", "N -0.86 2.62 3.50", "N 2.12 0.96 1.18", "N 2.08 -2.38 3.54", "Si -2.25 -1.55 3.00", "N 3.66 0.11 3.50"], "next_states_found": [{"higher_by_eV": {"HSE06": 0.02}, "net_spin_μB": 0, "structure": "One Si lies 1.53 Å outwards and 0.26 Å sideways from a site of Si, with 2 N at 1.82 Å. From it, that site's other neighbours are 1 N at 3.36 Å. One O lies 0.22 Å sideways from a site of N, with 2 Si at 1.67 Å. Those two sites are 1.73 Å apart."}]}], "lowest_neutral_shapes_of_the_search": [{"method": "r²SCAN+rVV10, roughly, in the small cell", "above_the_lowest_eV": 0.0, "net_spin_μB": 1, "structure": "One O lies 0.06 Å inwards from a site of N, with 3 Si at 1.80 Å."}, {"method": "r²SCAN+rVV10, roughly, in the small cell", "above_the_lowest_eV": 0.36, "net_spin_μB": 1, "structure": "One O lies 0.23 Å outwards and 0.48 Å sideways from a site of N, with 2 Si at 1.67 Å. From it, that site's other neighbours are 1 Si at 2.38 Å."}, {"method": "r²SCAN+rVV10, roughly, in the small cell", "above_the_lowest_eV": 0.39, "net_spin_μB": 1, "structure": "One O lies 0.05 Å inwards and 0.06 Å sideways from a site of N, with 2 Si at 1.73 Å. From it, that site's other neighbours are 1 Si at 2.13 Å. Of the host's atoms, these have drawn together: Si–Si from 2.89 to 2.53 Å and Si–Si from 2.89 to 2.54 Å."}, {"method": "r²SCAN+rVV10, roughly, in the small cell", "above_the_lowest_eV": 1.44, "net_spin_μB": 1, "structure": "One Si lies 1.54 Å outwards and 0.25 Å sideways from a site of Si, with 2 N at 1.82 Å. From it, that site's other neighbours are 1 N at 3.40 Å. One O lies 0.20 Å sideways from a site of N, with 2 Si at 1.67 Å. Those two sites are 1.74 Å apart."}], "run_times": ["r²SCAN+rVV10 single point in our DFT code (112 atoms): 21 s on 4 vCPUs (AMD EPYC).", "r²SCAN+rVV10 rough relaxations of the search, up to eight in turn, in our DFT code, 12 runs (112 atoms): 66 to 8,078 s each on 4 vCPUs (AMD EPYC, Intel Xeon).", "relaxations with a learned potential, and not DFT (112 atoms): 8 s on one shared H100.", "relaxations with the learned potential PET-MAD, and not DFT (112 atoms): 287 s on 16 vCPUs (AMD EPYC).", "r²SCAN+rVV10 single point in our DFT code, 5 runs (252 atoms): 46 to 196 s each on 16 vCPUs (AMD EPYC, Intel Xeon).", "r²SCAN+rVV10 relaxation in our DFT code, 9 runs (252 atoms): 92 to 884 s each on 16 vCPUs (AMD EPYC, Intel Xeon).", "HSE06 single point in our DFT code (252 atoms): 15 s on one H200.", "HSE06 relaxation in our DFT code, 7 runs (252 atoms): 12 to 39 s each on one H200.", "HSE06 search for a lower electronic state in our DFT code, 3 runs (252 atoms): 62 to 97 s each on one H200.", "r²SCAN+rVV10 search for a lower electronic state in our DFT code, 4 runs (252 atoms): 439 to 1,603 s each on 16 vCPUs (AMD EPYC, Intel Xeon).", "screened hybrid single point in our DFT code (252 atoms): 31 s on one H200.", "screened hybrid single point with a search for a lower electronic state in our DFT code, 3 runs (252 atoms): 47 to 260 s each on one H200.", "rev-vdW-DF2 single point in our DFT code (252 atoms): 52 s on 16 vCPUs (AMD EPYC).", "rev-vdW-DF2 relaxation with a search for a lower electronic state in our DFT code, 3 runs (252 atoms): 134 to 266 s each on 16 vCPUs (AMD EPYC, Intel Xeon).", "r²SCAN+rVV10 spin–orbit single point in our DFT code (252 atoms): 25 s on one H200.", "r²SCAN+rVV10 spin–orbit single point with a search for a lower electronic state in our DFT code, 3 runs (252 atoms): 22 to 64 s each on one H200.", "HSE06 search for a lower electronic state in our DFT code (252 atoms): 2,704 s on 32 vCPUs (Intel Xeon)."]}